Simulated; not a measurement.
{"formula": "NbCo2P", "space_group": "Pnma", "property": "electric field gradients and quadrupole couplings", "method": {"name": "r²SCAN", "program": "dft", "known_error": "In our tests on 74 crystals, none a known magnet or with a U, 83 quadrupole couplings lay typically 10% from the measured ones, but small ones can be far off, and in four salts with nearly degenerate d orbitals Fe's Mössbauer splittings were mostly 1.6 to 3 times too large."}, "notes": ["The gradients are for atoms at rest. Vzz is the tensor's principal value of largest size. A coupling is the size of eQVzz/h, for the isotope's tabulated quadrupole moment Q (Stone, IAEA, INDC(NDS)-0833, 2021). A site's number counts its element's sites in the structure's order.", "The remaining notes are on the crystal's structure and ground state.", "r²SCAN puts the magnetic metals Cr, Fe and Co too low in energy beside many of their compounds, so one that has been made can seem unstable, most of all where that element is among its competing phases.", "r²SCAN can give a metal moments that are too large, or that the real one lacks, and can choose the wrong order."], "caution": "Some of these results are doubtful; see the notes after them.", "values": {"sites": {"Nb1": {"Vzz_1e21_V_per_m2": -2.5, "asymmetry": 0.35, "isotope": "93Nb", "quadrupole_coupling_size_MHz": 19.3, "highest_NQR_line_MHz": 3.19}, "Nb2": {"Vzz_1e21_V_per_m2": -2.94, "asymmetry": 0.66, "isotope": "93Nb", "quadrupole_coupling_size_MHz": 22.7, "highest_NQR_line_MHz": 3.65}, "Co1": {"Vzz_1e21_V_per_m2": 1.31, "asymmetry": 0.91, "isotope": "59Co", "quadrupole_coupling_size_MHz": 13.3, "highest_NQR_line_MHz": 2.6}, "Co2": {"Vzz_1e21_V_per_m2": -3.21, "asymmetry": 0.58, "isotope": "59Co", "quadrupole_coupling_size_MHz": 32.6, "highest_NQR_line_MHz": 6.75}, "P1": {"Vzz_1e21_V_per_m2": -1.46, "asymmetry": 0.76}, "P2": {"Vzz_1e21_V_per_m2": 1.43, "asymmetry": 0.3}}}, "structure": {"cell": {"a": 13.061, "b": 6.27, "c": 4.731}, "sites": [["Nb", "4c", 0.1084, 0.25, 0.2492], ["Nb", "4c", 0.3599, 0.25, 0.5226], ["Co", "8d", 0.0352, 0.0498, 0.7523], ["Co", "8d", 0.2143, 0.5505, 0.5389], ["P", "4c", 0.1801, 0.25, 0.766], ["P", "4c", 0.4295, 0.25, 0.0153]], "relaxed_in": "r²SCAN", "starting_structure": "a calculated one from the Alexandria database"}, "ground_state": {"method": "r²SCAN", "program": "dft", "energy_above_hull_meV_per_atom": 99, "magnetic_order": "antiferromagnetic"}, "notes_on_the_results": {"notes": ["By Löwdin's projections, Nb1's d orbitals hold 4.41 electrons, and dxy + dx²−y² − (dxz + dyz)/2 − dz² is −0.12, with z along the axis of Vzz; Nb2's d orbitals hold 4.43 electrons, and dxy + dx²−y² − (dxz + dyz)/2 − dz² is −0.15, with z along the axis of Vzz. These counts move charge from anions to cations, so they compare only between sites with like neighbours, and to about 0.03 electron. A positive imbalance makes Vzz more positive, but uneven p orbitals, which aren't counted, often outweigh it.", "At Co1, Co2, P1 and P2, a coarser mesh of k-points may change the gradient by up to a quarter, or by 0.04 × 10²¹ V/m² where it is small.", "The gradients are those of the magnetic state, whose order, uneven filling of the orbitals or slight distortion can give a site a gradient or an asymmetry that the structure's symmetry forbids. Where it makes a site's atoms differ, the largest is given. Vzz runs from −2.94 to −2.81 at Nb2, from −1.24 to +1.31 at Co1, from −3.21 to −2.92 at Co2 and from +1.34 to +1.43 at P2. An NQR line leaves out the hyperfine field of that order, which would split it.", "Where the asymmetry is near 1, Vzz's sign and axis say little."]}, "run_times": {"this_property": ["r²SCAN single point with electric field gradients, 2 runs (32 atoms, spin-polarised): 12 min (140 k-points) and 21 min (252 k-points) on 16 vCPUs (Intel Xeon).", "r²SCAN single point (32 atoms, 240 k-points, spin-polarised): 23 min on 16 vCPUs (Intel Xeon).", "Together these used 15 vCPU-hours."]}}